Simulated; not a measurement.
{"formula": "GeSe2", "space_group": "P2_1/c", "property": "point defect", "of": {"defect": "Dy on Ge's site", "site": ["Ge", "4e", 0.1708, 0.1492, 0.2772]}, "method": {"name": "HSE06 supercell at one k-point, with the atoms relaxed from where r²SCAN+rVV10 left them after a search in PBEsol, and corrected for its size, with r²SCAN+rVV10's changes of energy in a larger supercell of 192 atoms, with the 4f electrons of Dy held in the core, as many as Dy³⁺ has", "program": "VASP 6.6.1, with our DFT code for the band gap and the permittivities, and pydefect 0.10.1 for the correction", "known_error": "This sort of defect wasn't checked systematically, but donors' levels deeper than 0.1 eV were 0.3 eV from measured ones on average, and anion vacancies' 0.5 eV; any level at which the 4f shell of Dy gains or loses an electron is missing, and so is any charge that needs one; those tests had no larger supercell and no relaxation in the hybrid."}, "notes": ["The 4f electrons of Dy are held in the core, so any band edge, level or trapping that they would bring is left out.", "This Dy has no valence electron left to give once the defect's charge is −1, so at +1 the further holes are on the host's atoms, some of which may have formed a new bond. Only the nearest neighbours are listed, so longer bonds may be left out. An element's sites are numbered in the order in which the structure lists them.", "The remaining notes are on the crystal's structure and ground state.", "A real form can lie above another if it is made at high pressure or temperature. DFT can also misrank two forms, as r²SCAN puts rutile above anatase, and hcp Co above bcc.", "The gap in r²SCAN+rVV10 is typically 20 to 30% too narrow, by our tests."], "caution": "Some of these results are doubtful; see the notes after them.", "values": {"host_band_gap_eV": 2.52, "stable_charges": [1, -1], "transition_levels": [{"charges": "+1/-1", "above_valence_band_eV": 1.01, "below_conduction_band_eV": 1.51}]}, "structure": {"cell": {"a": 7.035, "b": 16.937, "c": 11.844, "beta": 90.84}, "sites": [["Ge", "4e", 0.1708, 0.1492, 0.2772], ["Ge", "4e", 0.1592, 0.5005, 0.2994], ["Ge", "4e", 0.342, 0.1537, 0.7216], ["Ge", "4e", 0.326, 0.6903, 0.2269], ["Se", "4e", 0.0824, 0.6605, 0.0948], ["Se", "4e", 0.1585, 0.2449, 0.1334], ["Se", "4e", 0.174, 0.0223, 0.1927], ["Se", "4e", 0.2296, 0.116, 0.9019], ["Se", "4e", 0.2774, 0.0358, 0.6195], ["Se", "4e", 0.326, 0.6775, 0.791], ["Se", "4e", 0.3278, 0.6071, 0.3863], ["Se", "4e", 0.4259, 0.1705, 0.4034]], "relaxed_in": "r²SCAN+rVV10", "starting_structure": "a calculated one from the Materials Project"}, "ground_state": {"method": "r²SCAN+rVV10", "program": "our DFT code", "energy_above_hull_meV_per_atom": 9, "magnetic_order": "none"}, "notes_on_the_results": {"notes": ["Charges from +1 to −1 were calculated, in a supercell of 96 atoms whose images lie 13.7 Å apart. There, at one mean-value k-point, away from Γ, VASP relaxed 89 defect structures with PBEsol, and then, with r²SCAN+rVV10, the best at each charge that the defect held. A relaxation stops, often at its first step in the second functional, once it is predicted to gain under 4 meV more in the first or 8 meV in the second, and that gain is counted. One that runs out of steps may have up to 50 meV left. The size correction (after Kumagai and Oba) uses a static permittivity of 5.4 to 9.5 by axis. Each of three sites of Ge had its own search through the charges. The numbers here are for the site Ge1, on which the defect costs least in r²SCAN+rVV10, to within 0.05 eV, at a charge of +1. Of the four sites that Ge has, only three were calculated.", "VASP then relaxed the perfect cell and four of the defect's structures in HSE06, on the same lattice but without dispersion forces. The perfect cell's atoms moved by up to 0.03 Å, which gained 0.13 eV, and the defect's structures were given the same moves beforehand. The valence-band top is the perfect cell's highest level, moved by r²SCAN's step from its k-point to the true top. The gap of 2.52 eV is HSE06's by our DFT code on r²SCAN's structure, plus the 0.08 eV by which relaxing widened it at the cell's k-point.", "With r²SCAN+rVV10, VASP also relaxed the states that are stable or nearly so in a larger supercell, of 192 atoms whose images lie 18.3 Å apart, and corrected them likewise. That changed their energies by +0.01 eV at +1, −0.01 eV at 0 and −0.09 eV at −1. HSE06 wasn't run in that cell, and its energies at those charges are given the same changes.", "As the Fermi level rises through the gap, the defect's charge goes from +1 to −1. (+1/−1) lies 1.01 eV above the valence-band top and 1.51 eV below the conduction-band bottom. It takes more than one electron at once (negative U), and there the charge 0 lies 0.26 eV higher.", "Counting from the valence-band top, the study from r²SCAN+rVV10's energies, in HSE06's gap of 2.44 eV on r²SCAN's structure, has (+1/−1) at 0.90 eV.", "At a charge of −1, it has 5 Se at 2.70 to 3.27 Å, where Ge had 4 Se at 2.35 Å, and lies 0.7 Å off the site, and one Se atom has moved 0.9 Å away from the defect's site. At a charge of +1, it has 6 Se at 2.69 to 3.08 Å, where Ge had 4 Se at 2.35 Å, and lies 1.7 Å off the site, and one Se atom has moved 1.2 Å towards the defect's site.", "The defect's own relaxation in HSE06 gained 0.03 eV at +1, 0.03 eV at 0 and 0.02 eV at −1.", "The following capture's numbers are only for information, and aren't settled, since one of its two states isn't counted as stable. At a charge of 0 the defect can capture an electron from the conduction-band bottom, which frees 1.77 eV. The atoms then move, by 22.7 amu^½ Å in mass-weighted distance, and give 1.15 eV to phonons, so the emission peaks at 0.62 eV. Of that relaxation, 0.05 eV is the correction for the cell's size, mostly for the ions' polarisation beyond it. The motion and its forces are only those within the cell. By the forces that set off that motion, the phonons' mean energy is 16 meV, and so the Huang–Rhys factor is 72. That makes the band 0.32 eV wide at half its height in the cold, and 0.58 eV at 300 K. The two states' parabolas cross 0.08 eV up, which is the classical barrier to capture without light. Any error in HSE06's gap passes into these energies. This capture is at the level (0/−1), 0.75 eV above the valence-band top and 1.77 eV below the conduction-band bottom. That isn't among the levels above, since the state at a charge of 0 misses being stable by 0.26 eV where it comes nearest. In that state, with one unpaired electron and 85% of the atoms' spin on two Se, it has 6 Se at 2.68 to 3.15 Å, where Ge had 4 Se at 2.35 Å, and lies 1.5 Å off the site, and 2 Se atoms have moved 1.0 to 1.1 Å off their sites.", "The levels on the other sites are only for information, and are from r²SCAN+rVV10's energies in the first supercell, counted from HSE06's valence-band top. On Ge4 it costs 0.21 eV less in mid-gap, and has (+1/0) unsettled at 0.56 eV; (0/−1) at 0.84 eV. On Ge2 it costs 0.35 eV less in mid-gap, and has (+3/+1) at 0.13 eV; (+1/0) unsettled at 0.25 eV; (0/−1) at 0.66 eV.", "HSE06 often makes so wide a gap too narrow, by a few tenths of an eV or, in the widest, by over 2 eV, so levels may lie further from one edge or both than is given, and one just inside the true gap may be missed.", "The remaining notes are on the crystal's structure and ground state.", "The crystal lies 9 meV per atom above another structure of this formula, one from the Materials Project in space group I-42d, whose strongest bonds, judged by their lengths, form a three-dimensional network."]}, "run_times": {"this_property": ["Our DFT code, r²SCAN single point (48 atoms, 8 k-points): 43 s on 4 vCPUs (AMD EPYC 9R45).", "Our DFT code, r²SCAN single point (48 atoms, 36 k-points): 36 s on 16 vCPUs (AMD EPYC).", "Our DFT code, r²SCAN single point with band energies, 4 runs (48 atoms): from 37 s (8 k-points, bands at 10 k-points) to 62 s (8 k-points, bands at 27 k-points) on 16 vCPUs (Intel Xeon), summing to 3.1 min.", "Our DFT code, HSE06 single point with band energies (48 atoms, 4 k-points, bands at 2 k-points): 50 min on 32 vCPUs (AMD EPYC).", "Our DFT code, r²SCAN DFPT Γ-point phonons, permittivity and Born charges with their ground state (48 atoms, 12 k-points, 30-point k-mesh for the density and further k-points of its own for the field's response): 30 min on 16 vCPUs (Intel Xeon).", "pydefect, finite-size charge corrections, 125 runs: 2 to 8 s each on 4 vCPUs, summing to 6.0 min.", "Its runs, timed or not, include those on the perfect crystal, and the semilocal search for the defect's structures."]}}